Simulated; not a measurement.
{"material": "amorphous Hf₀.₈Si₀.₂O₂ on InGaAs₂", "family": "amorphous insulators on silicon, germanium and other cubic channels", "design": {"channel": "InGaAs2", "host": "Hf", "guest": "Si", "share": 0.2, "nitrogen": 0}, "what": "one periodic stack of amorphous Hf₀.₈Si₀.₂O₂ and InGaAs₂(001), with two interfaces", "formula": "Ga24Hf36In24As40O102Si9", "method": "A stack is periodic, with two abrupt interfaces on InGaAs₂(001), and has no native oxide, interlayer, hydrogen or fixed charge. Both of the channel's faces end in Ga and In. The insulator has just enough extra anions to take the electrons of the faces' cut bonds. The channel is an unstrained, ordered cell of eight atoms, and not a random alloy. The insulator was melted and quenched between the faces by the learned potential PET-MAD, with every mass set to 25 u, under restraints that keep the channel whole, its back bonds free of anions, the anions apart and the film unpolarised. Then r²SCAN relaxed it for up to about eight steps at one k-point, with the channel's inner planes held, and lined up the two sides by the potentials at their atoms. The insulator's edges are medians over 6 cells of the glass alone, which PET-MAD quenched and r²SCAN relaxed. They are from PBE0 with 1/ε∞ of exact exchange, in one snapshot of PET-MAD's zero-point and 300 K vibrations. The channel's edges are HSE06's at r²SCAN's lattice, with the valence edge raised as spin–orbit coupling raises r²SCAN's. The code is our DFT code, but for the channel's lattice and spin–orbit shift and the glass's ε∞, which are VASP's.", "check_against_measurements": {"summary": "This method failed its check, against internal photoemission from one group on 12 channels and photoemission from seven groups on silicon. Between channels, a change in the insulator's conduction edge over the channel's valence edge was 0.68 eV off (root mean square), where 0.5 was allowed and predicting no change gives 0.70. A change of insulator was 0.69 eV off for electrons, against 0.64, and 0.87 for holes, against 0.92. Without silica, both were about twice as far off as predicting no change. Against internal photoemission, the conduction edges of insulators other than silica lay 0.5 eV too low on silicon, on average, and 0.5 eV too high on germanium. Barriers for holes were 0.7 eV too high on average, and Al₂O₃'s and HfO₂'s on silicon 0.9 to 2.3 eV too high. Nine of the alloy channels weren't compared, SiGe among them. The channel's gap, which the barrier for electrons subtracts, is unchecked, as are the density, the permittivity and the bonds.", "properties": {}}, "caveats": ["The potential feels no long-range field, and it sets where the ions near the interface end up, and so the interface's dipole. Melting eight pairs again in r²SCAN moved their mean barriers by up to 0.7 eV, and the standard errors leave that out.", "A stack has a gap if r²SCAN gives it over 0.3 eV at its one k-point. The others are averaged in, and the mean is unsound if they are the majority.", "By our own rule, a cell is partly crystallised if its cations' strongest Bragg peak is over half a perfect crystal's. Glassy ones have 0.15 to 0.4 of it, and some lie between.", "The hybrid's gaps of these glasses can miss those of real films by about 2 eV either way. Silica's is 9.9 eV against a measured 8.9 (Afanas'ev and Stesmans, 2000)."], "against_photoemission": "This very pair wasn't compared. In the check's HfO₂ on InGaAs₂, the insulator's conduction edge over the channel's valence edge is within 0.1 eV of one group's measured value, and the barrier for holes is 0.55 eV above what follows from that group's gap of the insulator. This design may miss by another amount.", "this_stack": {"electron_barrier_ev": 3.096, "hole_barrier_ev": 2.983, "r2scan_gap_at_one_k_point_ev": 1.583}, "mean_of_all_stacks": {"electron_barrier_ev": 3.099, "hole_barrier_ev": 2.979, "percent_with_a_gap": 100.0}, "partly_crystallised": false, "strongest_bragg_peak_of_the_cations": 0.178, "mean_atom_of_the_channel_faces": {"bonds_to_insulator_anions": 2.312, "bonds_to_insulator_cations": 0.062, "bonds_along_the_face": 0.0, "share_with_under_four_bonds": 0.0}, "largest_force_left_ev_angstrom": 0.075, "quench_ps": 13.8, "structure_from_learned_potential": {"lattice_angstrom": [[11.782, 0.0, 0.0], [0.0, 11.782, 0.0], [0.0, 0.0, 33.145]], "sites_fractional": [["Ga", 0.9886, 0.0407, 0.4553], ["In", 0.2623, 0.2457, 0.4437], ["Ga", 0.0131, 0.4998, 0.4285], ["In", 0.2266, 0.7369, 0.4427], ["Ga", 0.5136, 0.0004, 0.4502], ["In", 0.727, 0.2302, 0.4447], ["Ga", 0.4834, 0.4916, 0.4416], ["In", 0.7777, 0.7804, 0.4396], ["As", 0.1332, 0.3669, 0.3946], ["As", 0.3909, 0.1132, 0.402], ["As", 0.1009, 0.8844, 0.4056], ["As", 0.3831, 0.6316, 0.3997], ["As", 0.616, 0.3772, 0.4009], ["As", 0.8823, 0.1331, 0.4007], ["As", 0.6157, 0.8781, 0.4001], ["As", 0.8884, 0.6352, 0.3957], ["Ga", 0.0018, 0.2521, 0.3549], ["In", 0.2461, 0.995, 0.3584], ["Ga", 0.0072, 0.7605, 0.3548], ["In", 0.2573, 0.505, 0.3535], ["Ga", 0.4996, 0.2478, 0.3571], ["In", 0.7522, 0.0023, 0.3555], ["Ga", 0.5006, 0.7519, 0.3553], ["In", 0.7496, 0.5005, 0.3557], ["As", 0.1151, 0.125, 0.311], ["As", 0.385, 0.375, 0.311], ["As", 0.1151, 0.625, 0.311], ["As", 0.385, 0.875, 0.311], ["As", 0.6151, 0.125, 0.311], ["As", 0.885, 0.375, 0.311], ["As", 0.6151, 0.625, 0.311], ["As", 0.885, 0.875, 0.311], ["Ga", 0.0, 0.0, 0.2666], ["In", 0.25, 0.25, 0.2666], ["Ga", 0.0, 0.5, 0.2666], ["In", 0.25, 0.75, 0.2666], ["Ga", 0.5, 0.0, 0.2666], ["In", 0.75, 0.25, 0.2666], ["Ga", 0.5, 0.5, 0.2666], ["In", 0.75, 0.75, 0.2666], ["As", 0.1151, 0.375, 0.2222], ["As", 0.385, 0.125, 0.2222], ["As", 0.1151, 0.875, 0.2222], ["As", 0.385, 0.625, 0.2222], ["As", 0.6151, 0.375, 0.2222], ["As", 0.885, 0.125, 0.2222], ["As", 0.6151, 0.875, 0.2222], ["As", 0.885, 0.625, 0.2222], ["Ga", 0.0, 0.25, 0.1777], ["In", 0.25, 0.0, 0.1777], ["Ga", 0.0, 0.75, 0.1777], ["In", 0.25, 0.5, 0.1777], ["Ga", 0.5, 0.25, 0.1777], ["In", 0.75, 0.0, 0.1777], ["Ga", 0.5, 0.75, 0.1777], ["In", 0.75, 0.5, 0.1777], ["As", 0.1151, 0.125, 0.1333], ["As", 0.385, 0.375, 0.1333], ["As", 0.1151, 0.625, 0.1333], ["As", 0.385, 0.875, 0.1333], ["As", 0.6151, 0.125, 0.1333], ["As", 0.885, 0.375, 0.1333], ["As", 0.6151, 0.625, 0.1333], ["As", 0.885, 0.875, 0.1333], ["Ga", 0.0027, 0.0001, 0.0886], ["In", 0.2433, 0.2531, 0.0854], ["Ga", 0.0055, 0.4933, 0.0889], ["In", 0.2555, 0.745, 0.0888], ["Ga", 0.5019, 0.001, 0.0884], ["In", 0.753, 0.2473, 0.0886], ["Ga", 0.5036, 0.4965, 0.0912], ["In", 0.7509, 0.7524, 0.087], ["As", 0.1165, 0.3816, 0.0368], ["As", 0.3853, 0.1239, 0.0412], ["As", 0.1244, 0.8796, 0.0461], ["As", 0.3938, 0.6161, 0.0463], ["As", 0.6088, 0.369, 0.0483], ["As", 0.8907, 0.1269, 0.0413], ["As", 0.6175, 0.885, 0.0412], ["As", 0.8891, 0.6161, 0.0468], ["Ga", 0.9654, 0.2773, 0.9953], ["In", 0.2814, 0.9711, 0.9981], ["Ga", 0.0302, 0.7261, 0.0095], ["In", 0.2825, 0.4937, 0.9929], ["Ga", 0.4999, 0.2479, 0.9972], ["In", 0.7351, 0.0332, 0.9964], ["Ga", 0.4969, 0.7505, 0.0023], ["In", 0.7492, 0.4853, 0.0066], ["O", 0.559, 0.3055, 0.8862], ["O", 0.7537, 0.8295, 0.9125], ["O", 0.3641, 0.4505, 0.5826], ["Si", 0.1381, 0.6951, 0.583], ["O", 0.4611, 0.1904, 0.9396], ["Hf", 0.4831, 0.3984, 0.6776], ["O", 0.4729, 0.5556, 0.6521], ["Hf", 0.8606, 0.1563, 0.5538], ["O", 0.172, 0.6956, 0.7798], ["O", 0.56, 0.52, 0.7231], ["Hf", 0.8988, 0.1181, 0.8992], ["O", 0.7745, 0.2705, 0.5042], ["Hf", 0.0037, 0.4203, 0.5899], ["O", 0.1183, 0.6769, 0.5359], ["O", 0.1109, 0.5385, 0.8314], ["O", 0.1043, 0.594, 0.4632], ["O", 0.2402, 0.4077, 0.9385], ["Hf", 0.6559, 0.384, 0.5885], ["O", 0.0011, 0.4497, 0.9222], ["O", 0.1592, 0.385, 0.6037], ["O", 0.8697, 0.6131, 0.6784], ["O", 0.0115, 0.2128, 0.9435], ["O", 0.3671, 0.8202, 0.9816], ["O", 0.1565, 0.6611, 0.982], ["Hf", 0.9276, 0.7857, 0.9148], ["Si", 0.4004, 0.6142, 0.8942], ["Hf", 0.1074, 0.3294, 0.9129], ["Hf", 0.448, 0.0039, 0.8335], ["Hf", 0.8289, 0.6257, 0.8371], ["Hf", 0.754, 0.6954, 0.6352], ["O", 0.5164, 0.7424, 0.7538], ["O", 0.7448, 0.0259, 0.5304], ["Si", 0.8002, 0.9071, 0.5131], ["Si", 0.3963, 0.8301, 0.5218], ["O", 0.0518, 0.6037, 0.6069], ["O", 0.3026, 0.7666, 0.4952], ["O", 0.893, 0.8611, 0.5451], ["Hf", 0.1454, 0.5231, 0.764], ["Hf", 0.3967, 0.3377, 0.9174], ["O", 0.277, 0.4238, 0.7696], ["O", 0.1368, 0.7664, 0.6739], ["O", 0.8885, 0.8012, 0.634], ["O", 0.7334, 0.5141, 0.6341], ["O", 0.2953, 0.0481, 0.8624], ["O", 0.5394, 0.3189, 0.5412], ["O", 0.6405, 0.1811, 0.9794], ["O", 0.5917, 0.9079, 0.8225], ["O", 0.7908, 0.2654, 0.9008], ["O", 0.016, 0.4865, 0.5291], ["O", 0.7098, 0.213, 0.5776], ["Hf", 0.5402, 0.7371, 0.8141], ["Si", 0.2923, 0.3522, 0.6094], ["O", 0.8497, 0.6328, 0.9058], ["Hf", 0.9621, 0.902, 0.5956], ["Si", 0.1262, 0.559, 0.5106], ["Hf", 0.6318, 0.6514, 0.5307], ["O", 0.2674, 0.2603, 0.8844], ["O", 0.3472, 0.6094, 0.7282], ["O", 0.898, 0.4666, 0.8492], ["O", 0.4749, 0.9101, 0.4925], ["Hf", 0.7108, 0.4852, 0.7568], ["O", 0.129, 0.1228, 0.4638], ["Hf", 0.2481, 0.7455, 0.9429], ["Hf", 0.3249, 0.0546, 0.5839], ["O", 0.3152, 0.2276, 0.5922], ["Hf", 0.0384, 0.6378, 0.6681], ["O", 0.5117, 0.6899, 0.8801], ["O", 0.9195, 0.0612, 0.5978], ["O", 0.2631, 0.6734, 0.6016], ["O", 0.386, 0.642, 0.8061], ["O", 0.8153, 0.5967, 0.7788], ["Hf", 0.1411, 0.9537, 0.8872], ["Si", 0.8296, 0.4793, 0.6678], ["O", 0.3899, 0.3729, 0.4577], ["O", 0.1736, 0.0603, 0.5565], ["O", 0.8184, 0.0462, 0.8528], ["O", 0.2465, 0.501, 0.5159], ["O", 0.283, 0.6812, 0.8805], ["O", 0.7665, 0.0571, 0.9313], ["Hf", 0.7046, 0.9338, 0.8675], ["O", 0.9979, 0.2693, 0.5564], ["Hf", 0.5994, 0.1562, 0.5342], ["Hf", 0.1341, 0.7107, 0.8433], ["O", 0.5857, 0.5612, 0.8016], ["O", 0.6439, 0.7388, 0.6748], ["Hf", 0.8341, 0.4372, 0.9141], ["O", 0.3436, 0.8973, 0.5594], ["Hf", 0.4296, 0.616, 0.5967], ["O", 0.3546, 0.8173, 0.7039], ["O", 0.115, 0.826, 0.5954], ["O", 0.4528, 0.1248, 0.7956], ["Hf", 0.6714, 0.6654, 0.9146], ["Hf", 0.6273, 0.1751, 0.9181], ["Hf", 0.4915, 0.693, 0.6926], ["O", 0.5009, 0.531, 0.4955], ["O", 0.4813, 0.0817, 0.5611], ["O", 0.8269, 0.4122, 0.5709], ["O", 0.9402, 0.4259, 0.646], ["O", 0.5871, 0.3325, 0.6386], ["O", 0.9615, 0.0967, 0.5087], ["O", 0.9397, 0.7887, 0.9715], ["O", 0.5718, 0.0402, 0.8825], ["O", 0.4362, 0.7547, 0.6357], ["O", 0.3334, 0.3638, 0.6556], ["Hf", 0.3675, 0.2647, 0.7793], ["Hf", 0.1208, 0.1777, 0.5227], ["O", 0.2286, 0.9261, 0.9384], ["O", 0.4468, 0.3226, 0.7305], ["Si", 0.0192, 0.4316, 0.8291], ["O", 0.9168, 0.4076, 0.4554], ["O", 0.5956, 0.7118, 0.9633], ["O", 0.4284, 0.38, 0.9756], ["O", 0.0193, 0.4186, 0.7805], ["Hf", 0.3889, 0.4032, 0.5183], ["O", 0.2625, 0.2686, 0.5084], ["O", 0.6945, 0.3667, 0.7976], ["O", 0.9619, 0.728, 0.8463], ["O", 0.7449, 0.5524, 0.5021], ["O", 0.3713, 0.6201, 0.9427], ["O", 0.7135, 0.7998, 0.501], ["O", 0.1567, 0.8748, 0.8363], ["O", 0.3901, 0.8604, 0.8075], ["O", 0.0964, 0.12, 0.8729], ["O", 0.7002, 0.5215, 0.8718], ["O", 0.4324, 0.4845, 0.8831], ["Hf", 0.4339, 0.5147, 0.7689], ["O", 0.1036, 0.7722, 0.9049], ["O", 0.8649, 0.9224, 0.4685], ["O", 0.8527, 0.3687, 0.975], ["O", 0.7823, 0.4189, 0.7072], ["O", 0.7034, 0.7428, 0.8446], ["O", 0.4734, 0.7248, 0.5448], ["Hf", 0.8498, 0.4274, 0.5086], ["Hf", 0.3263, 0.7589, 0.7617], ["Si", 0.2184, 0.1644, 0.8529], ["O", 0.7057, 0.7134, 0.5793], ["O", 0.5739, 0.5345, 0.573], ["O", 0.4502, 0.3766, 0.8112], ["O", 0.7078, 0.5171, 0.947], ["O", 0.2277, 0.2, 0.8068], ["O", 0.0642, 0.3256, 0.8548], ["Hf", 0.281, 0.8246, 0.6474], ["O", 0.9747, 0.9588, 0.9055], ["Hf", 0.5954, 0.4174, 0.8417], ["O", 0.1, 0.5381, 0.7075], ["O", 0.2907, 0.9846, 0.6366], ["O", 0.5963, 0.1231, 0.4723]]}, "structure_after_r2scan": {"lattice_angstrom": [[11.782, 0.0, 0.0], [0.0, 11.782, 0.0], [0.0, 0.0, 33.145]], "sites_fractional": [["Ga", 0.9816, 0.039, 0.4572], ["In", 0.2552, 0.2432, 0.4444], ["Ga", 0.0051, 0.4984, 0.429], ["In", 0.2197, 0.7333, 0.4447], ["Ga", 0.5058, 0.9977, 0.4512], ["In", 0.7209, 0.2272, 0.445], ["Ga", 0.4765, 0.4903, 0.4429], ["In", 0.7717, 0.7752, 0.4418], ["As", 0.1272, 0.3661, 0.3956], ["As", 0.3869, 0.1128, 0.4024], ["As", 0.0968, 0.8818, 0.4065], ["As", 0.3791, 0.6326, 0.401], ["As", 0.6104, 0.376, 0.4018], ["As", 0.8783, 0.1311, 0.4016], ["As", 0.6113, 0.8745, 0.4016], ["As", 0.8838, 0.6353, 0.3959], ["Ga", 0.9988, 0.2498, 0.3552], ["In", 0.2434, 0.9926, 0.3589], ["Ga", 0.0056, 0.7592, 0.3551], ["In", 0.255, 0.5031, 0.3545], ["Ga", 0.4969, 0.2466, 0.3572], ["In", 0.7492, 0.9989, 0.3564], ["Ga", 0.4983, 0.7502, 0.3555], ["In", 0.7465, 0.4974, 0.3563], ["As", 0.1151, 0.125, 0.311], ["As", 0.385, 0.375, 0.311], ["As", 0.1151, 0.625, 0.311], ["As", 0.385, 0.875, 0.311], ["As", 0.6151, 0.125, 0.311], ["As", 0.885, 0.375, 0.311], ["As", 0.6151, 0.625, 0.311], ["As", 0.885, 0.875, 0.311], ["Ga", 0.0, 0.0, 0.2666], ["In", 0.25, 0.25, 0.2666], ["Ga", 0.0, 0.5, 0.2666], ["In", 0.25, 0.75, 0.2666], ["Ga", 0.5, 0.0, 0.2666], ["In", 0.75, 0.25, 0.2666], ["Ga", 0.5, 0.5, 0.2666], ["In", 0.75, 0.75, 0.2666], ["As", 0.1151, 0.375, 0.2222], ["As", 0.385, 0.125, 0.2222], ["As", 0.1151, 0.875, 0.2222], ["As", 0.385, 0.625, 0.2222], ["As", 0.6151, 0.375, 0.2222], ["As", 0.885, 0.125, 0.2222], ["As", 0.6151, 0.875, 0.2222], ["As", 0.885, 0.625, 0.2222], ["Ga", 0.0, 0.25, 0.1777], ["In", 0.25, 0.0, 0.1777], ["Ga", 0.0, 0.75, 0.1777], ["In", 0.25, 0.5, 0.1777], ["Ga", 0.5, 0.25, 0.1777], ["In", 0.75, 0.0, 0.1777], ["Ga", 0.5, 0.75, 0.1777], ["In", 0.75, 0.5, 0.1777], ["As", 0.1151, 0.125, 0.1333], ["As", 0.385, 0.375, 0.1333], ["As", 0.1151, 0.625, 0.1333], ["As", 0.385, 0.875, 0.1333], ["As", 0.6151, 0.125, 0.1333], ["As", 0.885, 0.375, 0.1333], ["As", 0.6151, 0.625, 0.1333], ["As", 0.885, 0.875, 0.1333], ["Ga", 0.0025, 0.0002, 0.0886], ["In", 0.2428, 0.2533, 0.0854], ["Ga", 0.0049, 0.493, 0.0886], ["In", 0.2549, 0.7456, 0.0887], ["Ga", 0.5016, 0.0006, 0.0883], ["In", 0.7535, 0.2471, 0.0883], ["Ga", 0.5027, 0.4975, 0.0909], ["In", 0.7497, 0.7532, 0.0871], ["As", 0.1152, 0.3805, 0.0363], ["As", 0.3839, 0.1228, 0.0414], ["As", 0.1223, 0.8788, 0.0457], ["As", 0.391, 0.6152, 0.0459], ["As", 0.6073, 0.3684, 0.0481], ["As", 0.8918, 0.1273, 0.0407], ["As", 0.6158, 0.8841, 0.0408], ["As", 0.8864, 0.6155, 0.0468], ["Ga", 0.9644, 0.2771, 0.9937], ["In", 0.2799, 0.9693, 0.9982], ["Ga", 0.0273, 0.7245, 0.0096], ["In", 0.2798, 0.4916, 0.9923], ["Ga", 0.4976, 0.2474, 0.9973], ["In", 0.7338, 0.0341, 0.9969], ["Ga", 0.4937, 0.7486, 0.0019], ["In", 0.7473, 0.4847, 0.0061], ["O", 0.5545, 0.3035, 0.8861], ["O", 0.751, 0.8297, 0.9125], ["O", 0.3504, 0.4517, 0.584], ["Si", 0.1252, 0.695, 0.5842], ["O", 0.458, 0.1878, 0.9396], ["Hf", 0.4647, 0.3867, 0.6792], ["O", 0.4518, 0.5515, 0.6549], ["Hf", 0.8509, 0.1525, 0.5556], ["O", 0.1609, 0.7014, 0.7797], ["O", 0.5366, 0.5039, 0.7262], ["Hf", 0.8955, 0.1177, 0.8985], ["O", 0.7639, 0.2697, 0.5049], ["Hf", 0.9873, 0.4168, 0.5909], ["O", 0.1049, 0.6726, 0.5376], ["O", 0.1154, 0.5378, 0.8301], ["O", 0.0942, 0.5926, 0.4645], ["O", 0.2365, 0.4018, 0.938], ["Hf", 0.6418, 0.3815, 0.5894], ["O", 0.0003, 0.4465, 0.9206], ["O", 0.1445, 0.3886, 0.6036], ["O", 0.8563, 0.6006, 0.6788], ["O", 0.0088, 0.2117, 0.9423], ["O", 0.3648, 0.8196, 0.9811], ["O", 0.1534, 0.6593, 0.9822], ["Hf", 0.9243, 0.7858, 0.9147], ["Si", 0.395, 0.6116, 0.895], ["Hf", 0.1053, 0.3262, 0.9106], ["Hf", 0.4474, 0.0078, 0.8351], ["Hf", 0.8234, 0.6244, 0.8363], ["Hf", 0.7393, 0.684, 0.6379], ["O", 0.5004, 0.7315, 0.7552], ["O", 0.7345, 0.0245, 0.5315], ["Si", 0.7879, 0.9043, 0.5149], ["Si", 0.385, 0.8304, 0.5239], ["O", 0.0387, 0.6074, 0.6099], ["O", 0.2876, 0.7685, 0.4984], ["O", 0.875, 0.8562, 0.5488], ["Hf", 0.1443, 0.5315, 0.7599], ["Hf", 0.393, 0.3343, 0.9173], ["O", 0.2733, 0.4221, 0.7671], ["O", 0.1246, 0.7874, 0.6734], ["O", 0.8815, 0.7884, 0.6394], ["O", 0.7177, 0.5051, 0.6358], ["O", 0.2925, 0.0459, 0.8628], ["O", 0.5288, 0.3191, 0.5419], ["O", 0.6378, 0.1805, 0.9796], ["O", 0.5886, 0.9076, 0.8223], ["O", 0.7881, 0.2659, 0.8998], ["O", 0.0026, 0.4831, 0.5297], ["O", 0.7001, 0.2127, 0.5784], ["Hf", 0.5315, 0.7396, 0.8158], ["Si", 0.2764, 0.3548, 0.6102], ["O", 0.8469, 0.6319, 0.9055], ["Hf", 0.9447, 0.896, 0.5988], ["Si", 0.113, 0.5558, 0.5118], ["Hf", 0.6184, 0.6498, 0.5321], ["O", 0.2672, 0.2591, 0.882], ["O", 0.3243, 0.6124, 0.7319], ["O", 0.8996, 0.4698, 0.8473], ["O", 0.4622, 0.9096, 0.4938], ["Hf", 0.6958, 0.4839, 0.7573], ["O", 0.1208, 0.1225, 0.4654], ["Hf", 0.2436, 0.7439, 0.9432], ["Hf", 0.3165, 0.0579, 0.5845], ["O", 0.3012, 0.2308, 0.5928], ["Hf", 0.0175, 0.6642, 0.6679], ["O", 0.5051, 0.689, 0.8807], ["O", 0.9051, 0.0551, 0.5999], ["O", 0.2508, 0.6771, 0.6029], ["O", 0.371, 0.6509, 0.8098], ["O", 0.799, 0.5985, 0.7783], ["Hf", 0.1385, 0.953, 0.8872], ["Si", 0.8168, 0.468, 0.6688], ["O", 0.3815, 0.3727, 0.4587], ["O", 0.1665, 0.0607, 0.5566], ["O", 0.8152, 0.044, 0.8523], ["O", 0.2334, 0.4976, 0.5169], ["O", 0.2765, 0.6772, 0.8823], ["O", 0.7656, 0.0586, 0.9317], ["Hf", 0.7024, 0.932, 0.8669], ["O", 0.9866, 0.2644, 0.5596], ["Hf", 0.5908, 0.1572, 0.5341], ["Hf", 0.1291, 0.7089, 0.8436], ["O", 0.5742, 0.5637, 0.8039], ["O", 0.6295, 0.7259, 0.6779], ["Hf", 0.833, 0.4375, 0.9132], ["O", 0.3352, 0.897, 0.5626], ["Hf", 0.4167, 0.6135, 0.5988], ["O", 0.3436, 0.8179, 0.7046], ["O", 0.0985, 0.8271, 0.5945], ["O", 0.4534, 0.132, 0.7998], ["Hf", 0.6687, 0.6651, 0.9143], ["Hf", 0.6249, 0.1745, 0.9183], ["Hf", 0.4728, 0.6888, 0.6931], ["O", 0.49, 0.5311, 0.4971], ["O", 0.4714, 0.0844, 0.5608], ["O", 0.8122, 0.4156, 0.5702], ["O", 0.9186, 0.4047, 0.6457], ["O", 0.5655, 0.3292, 0.6382], ["O", 0.9525, 0.0954, 0.5103], ["O", 0.9376, 0.7866, 0.9712], ["O", 0.5709, 0.0386, 0.8831], ["O", 0.4263, 0.7537, 0.6369], ["O", 0.313, 0.3662, 0.6568], ["Hf", 0.3615, 0.262, 0.7767], ["Hf", 0.1115, 0.1788, 0.5241], ["O", 0.2236, 0.9245, 0.9386], ["O", 0.4316, 0.2798, 0.7242], ["Si", 0.0208, 0.4341, 0.8266], ["O", 0.9079, 0.4075, 0.4562], ["O", 0.5932, 0.7117, 0.9629], ["O", 0.4256, 0.3782, 0.9754], ["O", 0.0187, 0.427, 0.7779], ["Hf", 0.3771, 0.402, 0.5193], ["O", 0.2552, 0.2665, 0.5094], ["O", 0.689, 0.3687, 0.7987], ["O", 0.9574, 0.726, 0.8455], ["O", 0.7314, 0.5556, 0.5011], ["O", 0.3685, 0.6168, 0.9437], ["O", 0.7, 0.7988, 0.503], ["O", 0.1564, 0.8726, 0.8365], ["O", 0.3869, 0.8674, 0.8073], ["O", 0.0946, 0.1204, 0.8724], ["O", 0.6982, 0.5196, 0.8712], ["O", 0.4278, 0.4827, 0.8824], ["Hf", 0.4193, 0.5246, 0.7732], ["O", 0.0995, 0.7713, 0.9048], ["O", 0.8572, 0.9174, 0.4713], ["O", 0.852, 0.3703, 0.9743], ["O", 0.7659, 0.4128, 0.7088], ["O", 0.6967, 0.7413, 0.8457], ["O", 0.462, 0.7248, 0.5463], ["Hf", 0.8348, 0.4293, 0.5082], ["Hf", 0.3144, 0.7679, 0.7632], ["Si", 0.2165, 0.1617, 0.8515], ["O", 0.6944, 0.7063, 0.5822], ["O", 0.5603, 0.5335, 0.5748], ["O", 0.4494, 0.3766, 0.8071], ["O", 0.7052, 0.516, 0.9464], ["O", 0.2242, 0.1919, 0.8049], ["O", 0.0631, 0.3262, 0.8521], ["Hf", 0.2728, 0.8313, 0.647], ["O", 0.9717, 0.9585, 0.9049], ["Hf", 0.588, 0.4172, 0.8422], ["O", 0.083, 0.5608, 0.7062], ["O", 0.2871, 0.9911, 0.6381], ["O", 0.5887, 0.1211, 0.4728]]}, "definitions": "The barrier for holes is the channel's valence edge less the insulator's, and that for electrons is the insulator's conduction edge less the channel's. By our own rule, the glass's valence edge passes over one filled level for every 20 anions, which in oxides usually puts it 0.2 to 0.7 eV under the highest, and with nitrogen can put it further. Its conduction edge passes over up to as many empty levels that are spread over fewer than ten atoms.", "run_times": ["r²SCAN and HSE06 on the channel's crystal in our DFT code (8 atoms): 279 s on 16 vCPUs (AMD EPYC).", "melt, quench and vibrations of the glass with PET-MAD, 6 runs (105 atoms): 2,193 to 2,435 s each on 4 vCPUs (AMD EPYC).", "r²SCAN relaxation of the glass in our DFT code, 6 runs (105 atoms): 224 to 977 s each on 16 vCPUs (AMD EPYC, Intel Xeon).", "levels of the glass in our DFT code, once with HSE06 and twice with dielectric-dependent PBE0, 6 runs (105 atoms): 405 to 776 s each on 16 vCPUs (AMD EPYC, Intel Xeon).", "melt and quench of the insulator on the channel with PET-MAD, 10 runs (235 atoms): 498 to 1,116 s each on 16 vCPUs (AMD EPYC, Intel Xeon).", "r²SCAN relaxation of the stack in our DFT code, 10 runs (235 atoms): 388 to 716 s each on 16 vCPUs (Intel Xeon)."]}